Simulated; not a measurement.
{"property": "how strain changes a hop's barrier", "host": "bixbyite Sc2O3", "formula": "Sc2O3", "defect": "an interstitial Br", "symbol": "Br_i", "method": "Plane-wave PAW DFT, in a supercell of 160 sites with one k-point away from Γ, Gaussian smearing of 0.01 eV and no symmetry, at 0 K and without vibrations, dispersion or spin–orbit coupling. The starts are the lowest form and the highest saddle of the lowest path for long-range travel that a search with elastic bands had found in r²SCAN, without strain and with an older build. r²SCAN relaxed the atoms to 0.005 eV/Å without strain, and to 0.01 at each strain of the series. The saddle, to twice those forces, came from a minimum-mode search that tested its curvature and order once but not its ends, and was mostly followed by relaxations across that mode and our own Newton steps along it. HSE06 and PBEsol each moved the atoms again, without strain. Each method has its own lattice and elastic constants, and its cutoff's middle is 570 eV in r²SCAN, 510 eV in HSE06 and 510 eV in PBEsol. Each relaxed cell was searched for lower electronic states. A strained one starts from the unstrained structure and magnetic order, so another form may come lower under strain. Dipoles come from the stress less the perfect supercell's, averaged over the defect's own symmetry. Charged formation energies have Kumagai and Oba's correction, with r²SCAN's static permittivity and its slope in the strain. Their dipoles take the band edge's own slope, in place of the program's estimated offset. A barrier is a plain difference of energies.", "known_error": "This kind missed its check against measurements. The main methods missed five measured migration volumes, all small, by 93% of their mean size on average. Only one was in a host with a gap, germanium, where r²SCAN has the right sign but over twice the size. No saddle's anisotropy was checked. A migration volume can depend on the supercell's size, mostly in oxides and Ge. In r²SCAN a larger supercell changed 13 of 77 migration volumes by over 10% and 0.5 Å³, with a median of 19% among those. Ten of them were among the 32 in oxides, and two among the five in Ge.", "definitions": "Strain and stress are positive in tension. The conventional cell's a lies along x and its b in the plane of x and y, and tensors are listed as xx, yy, zz, yz, xz and xy. The elastic dipole is minus the formation energy's slope in the strain, with the atoms' chemical potentials fixed. The relaxation volume is that energy's slope in the pressure, where 1 Å³ is 6.24 meV/GPa. It's the crystal's change of volume at a fixed number of sites. An atom's listed neighbours are only its nearest, and may leave out bonds that are over about a tenth longer. A charged defect's values depend on where its electrons go, and have the Fermi level tied to the valence band's top unless they name the conduction band. Where a strain splits either edge, dipoles and slopes take its mean. The barrier is the saddle's energy over the lowest form's, which needn't lie beside it, and leaves out the defect's formation. The migration dipole is the saddle's less the mean over the lowest form's orientations, and a positive migration volume means that pressure raises the barrier. Under biaxial strain the crystal is a film on the named plane with a free face, and under uniaxial stress a bar along the named direction with free sides, both by linear elasticity. Slopes are for the printed orientation under each equivalent plane or direction. The series takes at each sign the one that lowers the energy most, as if the defect could turn, and does so for the form and the saddle separately, so it gives the easiest copy of this hop, which needn't be enough for long-range travel. The barrier's slopes hold only while a strain splits the lowest form's orientations by less than kT.", "notes": ["Another form lay within 0.15 eV of the lowest, and could fall below it under strain.", "This charge needn't be the stable one at a given Fermi level."], "host_crystal": {"space_group": "Ia-3", "a_b_c_Å": {"r²SCAN": [9.834, 9.834, 9.834], "HSE06": [9.825, 9.825, 9.825], "PBEsol": [9.788, 9.788, 9.788]}, "volume_per_atom_Å3": {"r²SCAN": 11.89, "HSE06": 11.85, "PBEsol": 11.72}, "bulk_modulus_GPa": {"r²SCAN": 182, "HSE06": 182, "PBEsol": 179}, "elastic_constants_in_r²SCAN_GPa": {"C11": 288, "C12": 129, "C44": 93}, "band_gap_eV": {"r²SCAN": 4.44, "HSE06": 5.71, "PBEsol": 3.86}, "gap_under_pressure_meV_per_GPa": {"r²SCAN": 8.3, "HSE06": 8.1, "PBEsol": 6.1}}, "lowest_form": {"charge": 1, "net_spin_μB": 0, "structure_in_r²SCAN": {"point_group_within_0.1_Å": "1", "in_words": "One Br lies between the sites, with 2 O at 1.99 to 2.00 Å and 3 Sc at 2.67 to 2.77 Å. One Sc lies between the sites, with 3 O at 1.99 to 2.03 Å, 3 O at 2.49 to 2.55 Å, 1 Br at 2.67 Å and 3 Sc at 2.87 to 2.88 Å. A site of Sc, which in the perfect crystal has 6 neighbours at a mean 2.12 Å, is empty, with 5 O at 2.18 to 2.44 Å and 1 O at 2.59 Å from its middle. The host's other largest moves are O by 0.55 Å and O by 0.34 Å.", "nearest_atoms_Å": ["Sc -0.74 -0.68 0.94", "Br 0.63 0.47 -1.05", "O -1.32 1.16 1.46", "O -0.98 1.59 -1.41", "O 1.08 -1.17 1.55", "O 1.98 -1.00 -1.22", "O -1.34 -1.37 -0.87", "O 1.53 1.79 1.31", "O -1.17 -3.13 1.10", "O -3.22 -0.76 1.38", "O -0.85 -1.06 3.45", "Sc 2.65 0.24 -2.79", "Sc 0.15 -1.93 -2.36", "Sc 0.19 -2.74 2.70", "Sc -2.88 -2.39 0.04", "Sc -2.44 0.29 3.05"]}, "Bader_charges_and_volumes_in_r²SCAN": "Br +0.24 e and 18.4 Å³; Sc +2.00 e and 8.9 Å³; the perfect host's O -1.40 e and 14.1 Å³; the perfect host's Sc +2.10 e and 8.6 Å³", "elastic_dipole_eV": {"r²SCAN": [18.2, 17.5, 20.9, -4.6, -2.1, 1.7], "HSE06": [18.1, 17.3, 20.8, -4.5, -2.1, 1.7], "PBEsol": [17.2, 16.8, 19.6, -4.4, -2.0, 1.4]}, "relaxation_volume_Å3": {"r²SCAN": 16.6, "HSE06": 16.4, "PBEsol": 16.0}, "relaxation_volume_with_the_Fermi_level_at_the_conduction_band_Å3": {"r²SCAN": 17.9, "HSE06": 17.7, "PBEsol": 17.0}}, "saddle": {"charge": 1, "net_spin_μB": 0, "structure_in_r²SCAN": {"point_group_within_0.1_Å": "1", "in_words": "One Br has 1 O at 1.81 Å and 2 Sc at 2.42 to 2.49 Å, and lies 0.93 Å from a site of O, which in the perfect crystal has 4 neighbours at a mean 2.12 Å. One O lies between the sites, with 1 Br at 1.81 Å, 2 Sc at 1.99 to 2.02 Å and 1 O at 2.15 Å. The host's other largest moves are Sc by 0.46 Å, Sc by 0.43 Å, Sc by 0.42 Å and O by 0.36 Å.", "nearest_atoms_Å": ["O -0.86 0.22 0.14", "Br 0.86 -0.22 -0.14", "Sc -1.68 -1.45 -0.58", "Sc -1.17 1.37 1.78", "O -2.88 0.34 0.90", "Sc 1.17 2.05 -0.93", "Sc 1.04 -1.45 2.02"]}, "Bader_charges_and_volumes_in_r²SCAN": "Br +0.15 e and 18.6 Å³; O -0.97 e and 10.8 Å³", "elastic_dipole_eV": {"r²SCAN": [32.9, 26.3, 23.3, -4.0, -3.4, 3.1], "HSE06": [33.5, 26.0, 22.7, -4.1, -3.8, 3.1], "PBEsol": [31.2, 25.1, 22.4, -3.6, -3.1, 2.8]}, "relaxation_volume_Å3": {"r²SCAN": 24.1, "HSE06": 24.1, "PBEsol": 23.5}, "relaxation_volume_with_the_Fermi_level_at_the_conduction_band_Å3": {"r²SCAN": 25.5, "HSE06": 25.4, "PBEsol": 24.5}}, "hop": {"largest_moves_between_its_ends": "Br by (-0.5, 1.1, -1.3) Å, Sc by (0.8, 0.8, -0.7) Å and Sc by (0.0, 1.1, 0.1) Å", "barrier_eV": {"r²SCAN": 1.78, "HSE06": 1.73, "PBEsol": 1.74}, "migration_dipole_eV": {"r²SCAN": [14.0, 7.4, 4.4, -4.0, -3.4, 3.1], "HSE06": [14.8, 7.3, 4.0, -4.1, -3.8, 3.1], "PBEsol": [13.3, 7.2, 4.5, -3.6, -3.1, 2.8]}, "migration_volume_Å3": {"r²SCAN": 7.6, "HSE06": 7.6, "PBEsol": 7.5}, "slopes_of_the_barrier": {"meV_per_%_of_biaxial_strain": {"(0 0 1)": {"r²SCAN": -175, "HSE06": -186, "PBEsol": -164}, "(0 1 0)": {"r²SCAN": -118, "HSE06": -123, "PBEsol": -112}, "(1 0 0)": {"r²SCAN": 8, "HSE06": 16, "PBEsol": 5}}, "meV_per_%_of_strain_under_uniaxial_stress": {"[1 1 0]": {"r²SCAN": -106, "HSE06": -109, "PBEsol": -97}, "[1 -1 0]": {"r²SCAN": -28, "HSE06": -33, "PBEsol": -28}, "[1 0 -1]": {"r²SCAN": -87, "HSE06": -94, "PBEsol": -81}, "[1 0 1]": {"r²SCAN": -3, "HSE06": 0, "PBEsol": -4}, "[0 1 -1]": {"r²SCAN": -46, "HSE06": -45, "PBEsol": -43}, "[0 1 1]": {"r²SCAN": 52, "HSE06": 57, "PBEsol": 46}}}, "classical_rates_with_an_assumed_prefactor_of_1e13_per_s": {"at_400_°C": {"log10_of_hops_per_s": {"r²SCAN": -0.3, "HSE06": 0.1, "PBEsol": 0.0}, "factor_at_1_GPa_of_pressure": {"r²SCAN": 0.44, "HSE06": 0.44, "PBEsol": 0.45}, "range_of_the_methods_in_decades": 0.4}}}, "agreement_of_the_methods": "Each of the defect's volumes and slopes has 3 methods. Of the 13 that aren't close to zero, they agree on every sign, and their range is a median 9% of the largest size.", "series_in_r²SCAN": {"hydrostatic_pressure": {"volume_change_%": [-1.5, 0.0, 1.5], "pressure_GPa": [2.83, 0.0, -2.64], "lowest_form": {"mean_distance_from_Br_to_its_2_nearest_O_Å": [1.989, 1.996, 2.003]}, "saddle": {"mean_distance_from_Br_to_its_1_nearest_O_Å": [1.801, 1.807, 1.812]}, "barrier_eV": [1.908, 1.777, 1.65]}, "biaxial_strain_on_(0 0 1)_unless_another_is_named": {"strain_%": [-2.0, -1.0, 0.0, 1.0, 2.0], "stress_GPa": [-6.42, -3.11, 0.0, 2.92, 5.64], "volume_change_per_unit_strain": 1.1, "lowest_form": {"plane": ["(0 0 1)", "(0 0 1)", null, "(0 1 0)", "(0 1 0)"], "mean_distance_from_Br_to_its_2_nearest_O_Å": [1.982, 1.989, 1.996, 1.998, 2.0]}, "saddle": {"plane": ["(1 0 0)", "(1 0 0)", null, "(0 0 1)", "(0 0 1)"], "mean_distance_from_Br_to_its_1_nearest_O_Å": [1.789, 1.796, 1.807, 1.805, 1.807]}, "barrier_eV": [1.798, 1.797, 1.777, 1.633, 1.503]}, "uniaxial_stress_along_[1 1 0]_unless_another_is_named": {"strain_%": [-1.0, 0.0, 1.0], "stress_GPa": [-2.34, 0.0, 2.25], "volume_change_per_unit_strain": 0.42, "lowest_form": {"direction": ["[0 1 1]", null, "[0 1 -1]"], "mean_distance_from_Br_to_its_2_nearest_O_Å": [1.995, 1.996, 1.999]}, "saddle": {"direction": ["[0 1 1]", null, "[1 1 0]"], "mean_distance_from_Br_to_its_1_nearest_O_Å": [1.799, 1.807, 1.802]}, "barrier_eV": [1.776, 1.777, 1.723]}}, "run_times": ["r²SCAN relaxation and search for lower states of the perfect supercell, in the DFT code (160 atoms): 311 s on 8 vCPUs (AMD EPYC).", "r²SCAN relaxation and search for lower states, in the DFT code (161 atoms): 433 s on 8 vCPUs (AMD EPYC 9755).", "r²SCAN relaxations and searches for lower states under strain of the perfect supercell, in the DFT code, 7 runs (160 atoms): 413 to 1,122 s each on 8 vCPUs (AMD EPYC).", "r²SCAN relaxations and searches for lower states under strain, in the DFT code (161 atoms): 4,477 s on 8 vCPUs (AMD EPYC 9755).", "r²SCAN saddle search and search for lower states, in the DFT code (161 atoms): 1,422 s on 8 vCPUs (AMD EPYC 9755).", "r²SCAN saddle searches and searches for lower states under strain, in the DFT code (161 atoms): 4,344 s on 8 vCPUs (AMD EPYC 9755).", "HSE06 relaxation and search for lower states of the perfect supercell, in the DFT code (160 atoms): 33 s on one H200.", "HSE06 relaxation and search for lower states, in the DFT code (161 atoms): 40 s on one H100.", "HSE06 saddle search and search for lower states, in the DFT code (161 atoms): 38 s on one H100.", "PBEsol relaxation and search for lower states of the perfect supercell, in the DFT code (160 atoms): 114 s on 8 vCPUs (AMD EPYC).", "PBEsol relaxation and search for lower states, in the DFT code (161 atoms): 201 s on 8 vCPUs (AMD EPYC 9755).", "PBEsol saddle search and search for lower states, in the DFT code (161 atoms): 284 s on 8 vCPUs (AMD EPYC 9755)."]}